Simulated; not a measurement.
{"formula": "Ba2Se3", "space_group": "Cmc2_1", "property": "relaxed structure and formation energy", "method": {"name": "r²SCAN+rVV10", "program": "dft"}, "notes": ["A learned potential took the relaxation's first steps, and DFT finished it. No distortion of lower symmetry was looked for, except any that an order of spins or orbitals brings, so the crystal may be unstable against one.", "The hull is built from a list of measured and predicted phases of these elements, in the same method. Most of those were relaxed by a learned potential and then loosely by DFT, which in a few left the potential's cell as it was.", "A label such as Se1 counts that element's sites, in the structure's order.", "The formation energy is relative to bcc Ba and trigonal Se.", "The gap in r²SCAN+rVV10 is typically 20 to 30% too narrow, by our tests."], "values": {"formation_energy_eV_per_atom": -1.858, "energy_above_hull_meV_per_atom": 85, "cohesive_energy_eV_per_atom": 4.37, "band_gap_eV": 1.64, "gap_is_direct": true, "least_direct_gap_eV": 1.64, "density_g_per_cm3": 5.2, "volume_Å3_per_atom": 32.65, "magnetic_order": "none", "dimensions_of_bonding": 3, "is_polar": true, "nearest_neighbours_Å": {"Se–Se": 2.48, "Ba–Se": 3.17}, "neighbours": {"Ba": "8 Se at 3.17 to 3.97 Å [1 more Se at 4.39 Å]", "Se1": "1 Se at 3.21 Å and 6 Ba (2 at 3.34, 2 at 3.38 and 2 at 3.63 Å)", "Se2": "1 Se at 2.48 Å and 4 Ba (2 at 3.17 and 2 at 3.22 Å)", "Se3": "1 Se at 2.48 Å and 6 Ba (2 at 3.27, 2 at 3.39 and 2 at 3.97 Å)"}, "lowest_mixture_of_other_formulas": [{"formula": "BaSe", "space_group": "Fm-3m", "share_of_atoms": 0.6, "formation_energy_eV_per_atom": -2.395, "structure_is_from": "the Materials Project"}, {"formula": "BaSe3", "space_group": "P-42_1m", "share_of_atoms": 0.4, "formation_energy_eV_per_atom": -1.266, "structure_is_from": "the Materials Project"}], "energy_above_that_mixture_meV_per_atom": 85}, "structure": {"cell": {"a": 8.543, "b": 9.035, "c": 8.46}, "sites": [["Ba", "8b", 0.2421, 0.1344, 0], ["Se", "4a", 0, 0.098, 0.3135], ["Se", "4a", 0, 0.2827, 0.7545], ["Se", "4a", 0, 0.4439, 0.227]], "relaxed_in": "r²SCAN+rVV10", "before_relaxation": {"source": "a calculated one from the Alexandria database", "space_group": "Cmc2_1", "cell": {"a": 8.677, "b": 9.146, "c": 8.561}, "sites": [["Ba", "8b", 0.2425, 0.1322, 0], ["Se", "4a", 0, 0.1011, 0.3108], ["Se", "4a", 0, 0.2778, 0.7534], ["Se", "4a", 0, 0.4467, 0.2301]]}}, "notes_on_the_results": {"notes": ["Through its 8 Se, Ba shares faces with 4 Ba, edges with 6 Ba, and corners with 10 Ba.", "Another structure of this formula, one from Alexandria in space group P-1, lies 15 meV per atom below the crystal. That structure has a formation energy of −1.873 eV per atom and 33.7 Å³ per atom, and is listed with 5 atoms in its primitive cell. On its own mesh of k-points, that structure's gap is 1.6 eV in r²SCAN+rVV10.", "No moments survive from a start with parallel spins.", "The band gap is direct, at the zone-boundary point k = (0.5, 0.5, 0). Here k is in the reciprocal axes of the conventional cell."], "on_the_method": {"known_error": "On compounds with a large volume per atom in our tests, it missed measured formation enthalpies by 0.06 eV per atom and volumes by 1.7% on average. Its competing phases and elements may have used any of our builds. Put on one zero, their energies agreed within 0.13 meV per atom in nine of ten, but about one magnetic run in fifty ended in another state."}}, "run_times": {"relaxation_and_ground_state": ["The learned potential PET-MAD, first guess at the structure, which DFT may not use (10 atoms): 13 s on 4 vCPUs (AMD EPYC).", "r²SCAN+rVV10 single point, 2 runs (10 atoms): 17 s (32 k-points, spin-polarised) and 21 s (108 k-points) on 4 vCPUs (Intel Xeon).", "r²SCAN+rVV10 relaxation (10 atoms, 32 k-points, 6 steps): 32 s on 4 vCPUs (Intel Xeon).", "r²SCAN+rVV10 single point with band energies (10 atoms, 32 k-points, bands at 59 k-points): 7 s on 16 vCPUs (AMD EPYC).", "r²SCAN+rVV10 single point with band energies (10 atoms, 32 k-points, bands at 15 k-points): 13 s on 4 vCPUs (AMD EPYC).", "Together these used 8.3 vCPU-minutes."]}}